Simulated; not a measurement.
{"formula": "Bi3MnO7", "space_group": "Pm", "property": "relaxed structure and formation energy", "method": {"name": "r²SCAN+U (U = 1.7 eV on Mn)", "program": "dft", "known_error": "On oxides and halides with a U in our tests, it missed measured formation enthalpies by 0.03 eV per atom and volumes by 1% on average. Its competing phases and elements may have used any of our builds. Put on one zero, their energies agreed within 0.13 meV per atom in nine of ten, but about one magnetic run in fifty ended in another state."}, "notes": ["A learned potential took the relaxation's first steps, and DFT finished it. No distortion of lower symmetry was looked for, except any that an order of spins or orbitals brings, so the crystal may be unstable against one.", "The values with spin–orbit coupling rest on a further run, with no atom moved and the spins started along c. All the others leave it out. In our tests on four compounds of Pb, formation energies lay 0.12 eV per atom below measured enthalpies on average without the coupling, and 0.03 below with it.", "The hull is built from a list of measured and predicted phases of these elements, in the same method. Most of those were relaxed by a learned potential and then loosely by DFT, which in a few left the potential's cell as it was.", "The energies of the metals with a U, and of O₂, F₂ and Cl₂, each have a shift that is fitted to measured formation enthalpies.", "A label such as Bi1 counts that element's sites, in the structure's order.", "The formation energy is relative to rhombohedral Bi, Mn's fitted energy and O₂'s fitted energy.", "Its gap is called direct or indirect in the zone of the magnetic cell, which is twice as large as the crystal's primitive cell and folds its bands.", "In our tests on oxides, the gap in r²SCAN with a U missed measured ones by 0.5 eV on average, and was about as often too wide as too narrow.", "r²SCAN+U can choose the wrong magnetic order, or give one to a crystal that really has none."], "caution": "Some of these results are doubtful; see the notes after them.", "values": {"formation_energy_eV_per_atom": -1.427, "energy_above_hull_meV_per_atom": 54, "band_gap_eV": 0.61, "gap_is_direct": false, "least_direct_gap_eV": 0.62, "density_g_per_cm3": 8.65, "volume_Å3_per_atom": 13.86, "magnetic_order": "antiferromagnetic", "kind_of_order_is_decided_in_this_method": true, "net_moment_μB_per_formula_unit": 0.0, "formation_energy_with_spin_orbit_eV_per_atom": -1.296, "band_gap_with_spin_orbit_eV": 0.61, "dimensions_of_bonding": 3, "is_polar": true, "nearest_neighbours_Å": {"Mn–O": 1.89, "Bi–O": 2.04}, "neighbours": {"Bi1 and Bi3": "7 O at 2.21 to 2.58 Å", "Bi2": "7 O at 2.19 to 2.86 Å", "Bi4": "6 O at 2.04 to 2.30 Å [BiO₆ octahedron, uneven bonds, angles 76 to 111°; 1 more O at 2.81 Å]", "Bi5": "6 O at 2.20 to 2.66 Å", "Mn": "6 O at 1.89 to 1.99 Å [MnO₆ octahedron, angles 83 to 99°]", "O1 and O3": "4 Bi at 2.21 to 2.54 Å", "O2": "2 Mn at 1.99 Å (149° apart) and 2 Bi at 2.40 and 2.86 Å", "O4": "4 Bi (1 at 2.04, 2 at 2.44 and 1 at 2.53 Å)", "O5": "2 Mn at 1.90 Å (145° apart) and 1 Bi at 2.37 Å", "O6": "4 Bi (1 at 2.05, 1 at 2.23 and 2 at 2.66 Å, the nearest two 118° apart)", "O7 and O8": "1 Mn at 1.89 to 1.92 Å and 2 Bi at 2.14 to 2.34 Å", "O9": "1 Mn at 1.93 Å and 3 Bi (1 at 2.20, 1 at 2.51 and 1 at 2.64 Å)", "O10": "1 Mn at 1.97 Å and 3 Bi (1 at 2.30, 1 at 2.33 and 1 at 2.58 Å)"}, "shortest_distances_of_other_pairs_Å": {"Bi–Mn": 3.3, "Bi–Bi": 3.56, "Mn–Mn": 3.62}, "lowest_mixture_of_other_formulas": [{"formula": "Bi3Mn3O11", "space_group": "Pn-3", "share_of_atoms": 0.515, "formation_energy_eV_per_atom": -1.637, "structure_is_by_analogy": true}, {"formula": "Bi4O7", "space_group": "P-1", "share_of_atoms": 0.333, "formation_energy_eV_per_atom": -1.291, "structure_is_from": "the Materials Project"}, {"formula": "Bi2O3", "space_group": "P2_1/c", "share_of_atoms": 0.151, "formation_energy_eV_per_atom": -1.373, "structure_is_from": "the Materials Project"}], "energy_above_that_mixture_meV_per_atom": 54}, "structure": {"cell": {"a": 6.487, "b": 7.452, "c": 6.576, "beta": 106.5}, "sites": [["Bi", "1a", 0, 0, 0], ["Bi", "1a", 0.4125, 0, 0.5178], ["Bi", "1b", 0.4147, 0.5, 0.5872], ["Bi", "1b", 0.923, 0.5, 0.014], ["Bi", "2c", 0.8635, 0.2435, 0.4503], ["Mn", "2c", 0.4406, 0.2568, 0.0296], ["O", "1a", 0.0234, 0, 0.3417], ["O", "1a", 0.3844, 0, 0.0758], ["O", "1a", 0.768, 0, 0.6178], ["O", "1b", 0.0367, 0.5, 0.3376], ["O", "1b", 0.4772, 0.5, 0.9599], ["O", "1b", 0.7731, 0.5, 0.694], ["O", "2c", 0.1381, 0.2891, 0.9887], ["O", "2c", 0.3916, 0.2173, 0.7351], ["O", "2c", 0.5145, 0.2882, 0.3333], ["O", "2c", 0.7539, 0.2448, 0.0814]], "relaxed_in": "r²SCAN+U (U = 1.7 eV on Mn)", "before_relaxation": {"source": "a calculated one from the Alexandria database", "space_group": "C222_1", "cell": {"a": 7.777, "b": 10.6, "c": 7.527}, "sites": [["Bi", "4a", 0.0438, 0, 0], ["Bi", "8c", 0.232, 0.2704, 0.7602], ["Mn", "4a", 0.5013, 0, 0], ["O", "4b", 0, 0.1361, 0.25], ["O", "4b", 0, 0.5591, 0.25], ["O", "4b", 0, 0.8565, 0.25], ["O", "8c", 0.1736, 0.3707, 0.0341], ["O", "8c", 0.1967, 0.3796, 0.4709]]}}, "notes_on_the_results": {"notes": ["The crystal's relaxation began in space group C222_1 with 22 atoms in the primitive cell, and didn't keep that symmetry.", "Through its 6 to 7 O, each Bi shares edges with 4 to 6 Bi and 0 to 2 Mn, and corners with 3 to 4 Bi and 0 to 4 Mn. Through its 6 O, Mn shares edges with 4 Bi, and corners with 5 Bi and 2 Mn (Mn–O–Mn 145 to 149°).", "Another structure of this formula, one from Alexandria in space group C222_1, lies 29 meV per atom above the crystal.", "Against the structure on which the magnetic orders were first compared, the lowest one's relaxation strains the crystal by up to 1.9% and shifts atoms by up to 0.87 Å.", "Occupations of the d shells' natural orbitals, out of 1 for each spin, with U = 1.7 eV on Mn: Mn, majority 0.99 × 3, 0.51, 0.49 and minority 0.31, 0.30, 0.13, 0.12, 0.11.", "Spin–orbit coupling changes the gap by at most a third, and on average narrows the direct gaps by under a third of the least one, so the bands are taken not to be inverted by it. Its band edges weren't searched for again with spin–orbit coupling, so its gap with that may be too wide."]}, "run_times": {"relaxation_and_ground_state": ["The learned potential PET-OMat, first guess at the structure, which DFT may not use (22 atoms): 11 s on 4 vCPUs (AMD EPYC).", "r²SCAN+U single point, 7 runs (22 atoms): from 34 s to 49 s (both of those: 36 k-points, spin-polarised) on 4 vCPUs (AMD EPYC), summing to 4.8 min.", "r²SCAN+U single point, 32 runs (spin-polarised): from 19 s (22 atoms, 108 k-points, light settings) to 2.8 min (44 atoms, 72 k-points) on 16 vCPUs (AMD EPYC), summing to 29 min.", "r²SCAN+U search for the lowest filling of the orbitals (22 atoms, 8 k-points, spin-polarised, light settings): 27 s on 4 vCPUs (AMD EPYC).", "r²SCAN+U relaxation, 7 runs (spin-polarised): from 56 s (22 atoms, 128 k-points, 7 steps) to 14 min (44 atoms, 72 k-points, 19 steps) on 16 vCPUs (AMD EPYC), summing to 35 min.", "r²SCAN+U single point with band energies, 3 runs (44 atoms, spin-polarised): from 54 s (24 k-points, bands at 11 k-points) to 3.4 min (75 k-points, bands at 96 k-points) on 16 vCPUs (AMD EPYC), summing to 7.1 min.", "r²SCAN+U+SOC single point with band energies (44 atoms, 24 k-points, bands at 11 k-points): 26 min on 16 vCPUs (AMD EPYC).", "Together these used 26 vCPU-hours."]}}